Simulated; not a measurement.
{"formula": "Y2CoGeO6", "space_group": "P2_1/c", "property": "Bader charges", "method": {"name": "r²SCAN+U (U = 2.3 eV on Co), with Bader's analysis of the density", "program": "our DFT code", "known_error": "In our tests on over 100 crystals, our DFT code's and VASP's mean charges of an element differed by 0.01 e in the median, and by about 0.3 e at most, in perchlorates, where our DFT code's match a calculation with all the electrons."}, "notes": ["A Bader charge is not an oxidation state: in a salt it's usually smaller, and in an alloy it also counts how the atoms share the space.", "Our own script averages the atoms' charges, and gives any maximum of the density on a bond between two like atoms of a non-metal or metalloid to those atoms.", "The remaining notes are on the crystal's structure and ground state.", "In our tests on oxides, the gap in r²SCAN with a U missed measured ones by 0.5 eV on average, and was about as often too wide as too narrow.", "r²SCAN+U can choose the wrong magnetic order, or give one to a crystal that really has none."], "structure": {"cell": {"a": 5.263, "b": 5.591, "c": 9.149, "beta": 124.62}, "sites": [["Y", "4e", 0.2293, 0.0707, 0.7493], ["Co", "2a", 0, 0, 0], ["Ge", "2d", 0.5, 0, 0.5], ["O", "4e", 0.1544, 0.1821, 0.4481], ["O", "4e", 0.2627, 0.7108, 0.4397], ["O", "4e", 0.3731, 0.0396, 0.2621]], "relaxed_in": "r²SCAN+U (U = 2.3 eV on Co)", "starting_structure": "a calculated one from the Alexandria database"}, "values": {"mean_charges_e": {"Y": 2.25, "Co": 1.38, "Ge": 2.5, "O": -1.4}, "mean_basin_volumes_Å3": {"Y": 11.9, "Co": 8.8, "Ge": 6.0, "O": 12.0}}, "ground_state": {"method": "r²SCAN+U", "program": "our DFT code", "energy_above_hull_meV_per_atom": 0, "magnetic_order": "antiferromagnetic"}, "run_times": {"this_property": ["Our DFT code, r²SCAN+U single point with Bader charges (40 atoms, 96 k-points, spin-polarised): 1.7 min on 16 vCPUs (AMD EPYC)."]}}